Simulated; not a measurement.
{"formula": "RbAuSe", "space_group": "Cmcm", "property": "point defect", "of": {"defect": "Rb on Au's site"}, "method": {"name": "r²SCAN+rVV10 supercell at one k-point, searched from several starting structures in PBEsol, corrected for its size, and set against HSE06's band edges", "program": "VASP 6.6.1, with our DFT code for the band edges and the permittivity, and pydefect 0.10.1 for the correction"}, "notes": ["Charges from +2 to −2 were calculated, in a supercell of 48 atoms whose images lie 12.6 Å apart. There, at one mean-value k-point, away from Γ, VASP relaxed 15 defect structures with PBEsol, and then, with r²SCAN+rVV10, the best at each charge that the defect held. A relaxation stops, often at its first step in the second functional, once it is predicted to gain under 4 meV more in the first or 8 meV in the second, and that gain is counted. One that runs out of steps may have up to 50 meV left. The size correction (after Kumagai and Oba) uses a static permittivity of 5.3 to 9.5 by axis.", "An electron that might trap itself beside it wasn't sought. Only the nearest neighbours are listed, so longer bonds may be left out.", "The remaining notes are on the crystal's structure and ground state.", "The gap in r²SCAN+rVV10 is typically 20 to 30% too narrow, by our tests.", "With spin–orbit coupling a gap in r²SCAN+rVV10 is usually too narrow, so it needn't be nearer the real one than the gap without."], "caution": "Some of these results are doubtful; see the notes after them.", "structure": {"cell": {"a": 6.719, "b": 8.348, "c": 6.688}, "sites": [["Rb", "4c", 0, 0.3686, 0.25], ["Au", "4a", 0, 0, 0], ["Se", "4c", 0, 0.788, 0.25]], "relaxed_in": "r²SCAN+rVV10", "starting_structure": "a measured one from the Crystallography Open Database"}, "values": {"stable_charges": null, "transition_levels": null, "formation_energy_with_fermi_level_at_valence_band_top_eV": null, "formation_energy_with_fermi_level_in_mid_gap_eV": null}, "ground_state": {"method": "r²SCAN+rVV10", "program": "our DFT code", "energy_above_hull_meV_per_atom": 0, "magnetic_order": "none"}, "notes_on_the_results": {"notes": ["The band edges are HSE06's, by our DFT code, 2.7 eV apart. Aligned by the mean electrostatic potential, HSE06's valence-band top lies 0.37 eV below r²SCAN+rVV10's, and its conduction-band bottom 0.19 eV above r²SCAN+rVV10's, whose gap is 2.10 eV with the supercell's settings. These values leave out spin–orbit coupling, which narrows the ground state's gap by 0.10 eV. Unless it is said below, a deep level stays put while those edges move, so its depth changes by that edge's shift.", "The defect's levels aren't settled, since at a charge of −2 the whole cell rearranged. Started from the same rearrangement, the perfect supercell gains nothing that matters in PBEsol, so the rearrangement is the defect's own, and reaches too far for this cell.", "The study goes on without counting those runs of the defect, so none of the numbers below is settled. That leaves no calculated state at a charge of −2, though one there may be stable. It may lie far lower, so any formation energy below may be far too high, and any charge beyond those that were calculated is a guess. As the Fermi level rises through the gap, the defect's charge goes from +1 to 0. (+1/0) lies 0.13 eV above the valence-band top and 2.53 eV below the conduction-band bottom: its hole traps itself on and around one Se (one with 1 Au and 6 Rb neighbours), though it is at the point of spreading. That comes from the closed shell's own orbital, counted from the band edge, which avoids the self-interaction that spreads such a carrier. This level moves with that edge, so HSE06's shift is no part of its depth. In our tests a carrier that spreads this far over its neighbours came out 0.2 to 0.3 eV too deep in a cell of the usual size. This study doesn't try the perfect crystal, which may trap a hole as deeply by itself.", "At a charge of 0, it has 4 Se at 3.11 to 3.44 Å, 3 Rb at 3.36 to 3.77 Å and 2 Au at 3.56 to 3.60 Å, where Au had 2 Se at 2.43 Å, 2 Au at 3.34 Å and 1 Rb at 3.50 Å, and lies 1.2 Å off the site. At a charge of +1 the defect has the trapped hole. 31% of its orbital is on one Se, with 25% in all on two Au and 17% on another Se, up to 5.1 Å away. The first Se's bond to Au, of 2.42 Å, shortens by 0.04 Å, and its 6 bonds to Rb, of 3.11 to 3.77 Å, lengthen by between 0.00 and 0.24 Å.", "Formation energy, not settled: 1.18 eV with the Fermi level in mid-gap (1.06 eV at the valence-band top and 1.18 eV at the conduction-band bottom), under the conditions of growth that favour the defect most, with chemical potentials, counted from the elements at 0 K, of −1.61 eV for Rb and 0.00 eV for Au, in equilibrium with solid Rb₃AuSe₂ (structure by analogy). Under the conditions that favour it least, it costs 0.52 eV more.", "At a charge of −2 at least one starting structure didn't settle, or rearranged the whole cell, and is left out.", "These further numbers aren't settled. A state at a charge of −2 isn't counted, since the whole cell rearranged. If it is counted, then by r²SCAN+rVV10's own states, at +1, 0, −1 and −2, without the trapped one, the uncounted state at a charge of −2 misses being stable by 0.05 eV. The distortion that traps the hole costs 0.25 eV, so that its light would peak at 2.28 eV."], "on_the_method": {"known_error": "This sort of defect wasn't checked systematically, but donors' levels deeper than 0.1 eV were 0.4 eV from measured ones on average, and anion vacancies' 0.6 eV; formation energies were 0.5 eV off for Schottky and Frenkel pairs, nearly all in halides, and a like calculation of neutral oxygen vacancies was 0.8 eV off."}}, "run_times": {"this_property": ["Our DFT code, r²SCAN single point, 2 runs (6 atoms): 6 s (60 k-points) and 6 s (192 k-points) on 4 vCPUs (AMD EPYC).", "Our DFT code, r²SCAN single point with band energies, 4 runs (6 atoms, 60 k-points): from 6 s to 8 s (both of those: bands at 16 k-points) on 4 vCPUs (AMD EPYC), summing to 29 s.", "Our DFT code, HSE06 single point with band energies (6 atoms, 64 k-points, bands at 3 k-points): 50 s on 16 vCPUs (AMD EPYC).", "Our DFT code, r²SCAN single point with band energies (6 atoms, 108 k-points, bands at 4 k-points): 8 s on 4 vCPUs (AMD EPYC).", "Our DFT code, r²SCAN DFPT Γ-point phonons, permittivity and Born charges with their ground state (6 atoms, 72 k-points, further k-points of its own for the field's response): 24 s on 16 vCPUs (AMD EPYC).", "pydefect, finite-size charge corrections, 20 runs: 2 to 4 s each on 4 vCPUs, summing to 54 s.", "Its runs, timed or not, include those on the perfect crystal, and any on an element, but not those behind its hull of competing phases."]}}